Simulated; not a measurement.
{"formula": "YAgBi2S5", "space_group": "Cmc2_1", "property": "piezoelectric response", "method": {"name": "r²SCAN+rVV10, from the Berry phases and stresses of strained cells, the Born charges and the vibrations at Γ, at 0 K, with the response to a field in r²SCAN", "program": "dft", "known_error": "In our tests of r²SCAN on three crystals like wurtzite, d₃₃ was 2 to 20% from the measured one, and a soft crystal's coefficients, or those whose electrons' and atoms' parts largely cancel, can be much further off."}, "notes": ["The coefficients are the independent ones of one domain, in Voigt's notation, with x along a and y in the plane of a and b. e is for a held strain, and d for a free crystal. Both change sign in the inverted crystal.", "The remaining notes are on the crystal's structure and ground state.", "The ground state's two gaps alone don't show whether spin–orbit coupling has inverted the bands.", "r²SCAN+rVV10 puts Cu's and Ag's filled d levels too high, so such a compound's gap is typically 0.6 to 1.1 eV too narrow, and can close.", "With spin–orbit coupling a gap in r²SCAN+rVV10 is usually too narrow, unless the bands are inverted, so it needn't be nearer the real one than the gap without."], "caution": "Some of these results are doubtful; see the notes after them.", "structure": {"cell": {"a": 4.001, "b": 17.246, "c": 12.739}, "sites": [["Ag", "4a", 0, 0.0488, 0], ["Y", "4a", 0, 0.2949, 0.4636], ["Bi", "4a", 0, 0.3635, 0.7813], ["Bi", "4a", 0, 0.3932, 0.1983], ["S", "4a", 0, -0.0064, 0.1751], ["S", "4a", 0, 0.1368, 0.4231], ["S", "4a", 0, 0.1953, 0.1046], ["S", "4a", 0, 0.2141, 0.8092], ["S", "4a", 0, 0.4433, 0.3885]], "relaxed_in": "r²SCAN+rVV10", "starting_structure": "a calculated one from the Alexandria database"}, "values": {"largest_longitudinal_e_C_per_m2": 1.72, "largest_longitudinal_d_pC_per_N": null, "largest_shear_d_pC_per_N": null, "size_of_hydrostatic_d_pC_per_N": 11.2, "largest_longitudinal_g_mV_m_per_N": 231, "largest_thickness_coupling_k2_percent": 13.9, "largest_shear_thickness_coupling_k2_percent": 73.8, "largest_clamped_film_e31f_C_per_m2": null, "largest_harvesting_figure_GPa": null, "e_C_per_m2": {"e15": 2.16, "e24": -0.51, "e31": -0.11, "e32": 0.31, "e33": 0.51}, "d_pC_per_N": null, "elastic_constants_GPa": {"C11": 95.6, "C12": 17.6, "C13": 23.4, "C22": 29.4, "C23": 22.4, "C33": 45.4, "C44": 20.0, "C55": 3.8, "C66": 9.0}}, "ground_state": {"method": "r²SCAN+rVV10", "program": "dft", "energy_above_hull_meV_per_atom": 62, "magnetic_order": "none"}, "notes_on_the_results": {"notes": ["Strain coefficients, for a free crystal, as calculated but too unsure to count: d₁₅ = 563, d₂₄ = −25.3, d₃₁ = −4.8, d₃₂ = 4.6 and d₃₃ = 11.4 pC/N.", "The longitudinal e is largest in size along (x, y, z) = (0.79, 0.00, 0.62), at +1.72 C/m². Of that, −0.23 comes from the electrons with the atoms held, and +1.95 from the atoms' shifts, to which the vibration at 41 cm⁻¹ (47% Ag, 35% Bi and 11% S, by kinetic energy) gives +1.16.", "A plate's most nearly longitudinal thickness vibration has a coupling k² of up to 13.9%, with the plate's normal along (x, y, z) = (0.59, 0.00, 0.81). Along it, the static permittivity with the cell held is 31.3, and the stiffness against stretching is 45 GPa. A shear thickness vibration's k² is up to 73.8%, with the normal along a. Its motion is along (x, y, z) = (0.00, 0.00, 1.00), with an e of 2.16 C/m² in size and a stiffness at zero field of 3.8 GPa. The static permittivity along that normal is 48.7.", "A clamped film's transverse coefficient e₃₁,f is too unsure to count as a result, since a small error in the forces would change it by more than a quarter.", "The strain coefficients d are too unsure to count one by one, since together they would change by more than a quarter with C₁₁, C₂₂, … C₆₆ each 1 GPa stiffer and the vibrations stiffer by their likely error. Most of that change comes from the vibrations, the lowest of which is at 11 cm⁻¹. So stiffened, the largest longitudinal d would be 112 pC/N and the largest shear coefficient would be 285 pC/N. A plate's largest voltage coefficient g is less sensitive, and is 231 mV m/N in size, with the field along (x, y, z) = (0.57, 0.00, 0.82). The hydrostatic coefficient, which is the polarisation that an equal pressure on all sides gives, is less sensitive, and is 11.2 pC/N in size. For a field along the polar axis, in whichever sense gives the larger result, the least of the three principal strain coefficients is −4.8 pC/N.", "Those oversensitive figures came out as follows: e₃₁,f 3.65 C/m², e₃₁,f²/ε 19.7 GPa, the largest longitudinal d 217.1 pC/N and the largest shear coefficient 563.1 pC/N.", "The lowest vibration at Γ, at 11 cm⁻¹, is too near zero to tell whether the crystal would distort.", "Spin–orbit coupling may invert the bands, and these values, which leave it out, could then be far off.", "The remaining notes are on the crystal's structure and ground state.", "The crystal's relaxation moved far from the starting structure."]}, "run_times": {"this_property": ["r²SCAN+rVV10 finite-difference Γ-point phonons with their ground state, 2 runs (18 atoms): 8.8 min (81 k-points) and 17 min (192 k-points) on 16 vCPUs (Intel Xeon).", "r²SCAN DFPT permittivity and Born charges with their ground state (18 atoms, 81 k-points, 300-point k-mesh for the density and further k-points of its own for the field's response): 3.4 min on 16 vCPUs (Intel Xeon).", "r²SCAN+rVV10 single point with Berry-phase polarisation, 7 runs (18 atoms, 484 k-points): 41 s to 2.0 min each on 16 vCPUs (Intel Xeon), summing to 9.8 min.", "Together these used 10 vCPU-hours."]}}